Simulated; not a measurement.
{"formula": "GaSe2", "space_group": "P-1", "property": "refractive index and optical absorption", "method": {"name": "r²SCAN+rVV10 by independent particles, moved to HSE06's gap, without excitons, local fields, phonons or spin–orbit coupling", "program": "dft", "known_error": "In our tests on 54 crystals with direct gaps over 1.2 eV, it missed the refractive index measured below the gap by 3% on average, while Abbe numbers were about a quarter too high, and absorption near the edge was often only half the measured."}, "notes": ["Local fields would lower the index and the absorption most for light polarised perpendicular to its layers. In our tests on four layered semiconductors, that index less the one within the layers was 0.2 to 0.6 too high, so a large birefringence may be half the real one, and a small one many times too small or of the wrong sign.", "The onsets share the error of HSE06's gap. In our tests on 150 semiconductors to which it gave 1 to 4 eV, HSE06 missed the measured gap by 0.3 eV on average, and was up to about 1 eV too narrow in ionic ones.", "Coordinates of k are in the reciprocal axes of the conventional cell."], "caution": "Some of these results are doubtful; see the notes after them.", "structure": {"cell": {"a": 3.851, "b": 5.271, "c": 7.83, "alpha": 100.43, "beta": 96.9, "gamma": 96.34}, "sites": [["Ga", "2i", 0.2134, 0.5027, 0.3329], ["Se", "2i", 0.1622, 0.6969, 0.0879], ["Se", "2i", 0.3184, 0.779, 0.6308]], "relaxed_in": "r²SCAN+rVV10", "starting_structure": "a calculated one from the Alexandria database"}, "values": {"refractive_index_at_long_wavelengths": 2.61, "electronic_permittivity": 6.83, "refractive_index_at_589_nm": 2.82, "refractive_index_at_589_nm_by_polarisation": {"at 32° from a": 2.63, "at 47° from b": 2.79, "at 40° from c": 3.03}, "birefringence_at_long_wavelengths": 0.305, "birefringence_at_589_nm": 0.396, "abbe_number": null, "onset_of_direct_absorption_at_1_per_μm_eV": 1.6, "onset_above_band_gap_eV": 0.26, "onset_of_direct_absorption_at_10_per_μm_eV": 3.33, "direct_absorption_at_589_nm_per_μm": 2.1, "efficiency_of_an_ideal_solar_cell_0.5_μm_thick_by_direct_absorption_percent": 24.6}, "ground_state": {"method": "r²SCAN+rVV10", "program": "dft", "energy_above_hull_meV_per_atom": 89, "magnetic_order": "none"}, "notes_on_the_results": {"notes": ["Every transition is moved up by 0.62 eV, which makes the least direct gap 1.36 eV, as in HSE06. The band gap in HSE06 is 1.34 eV, and without phonons nothing is absorbed between the two.", "The transition across r²SCAN+rVV10's least direct gap, at the zone-boundary point k = (0, 0.5, 0), is weak: its Kane energy 2|p|²/m is 0.29 eV, as a mean over polarisations. The first transition at that point whose mean Kane energy is 1 eV or more lies 2.00 eV higher.", "Some polarisation reaches 1 per μm at 1.38 eV, and at 2.44 eV all of them do, a spread of 1.06 eV. The first polarisation lies at 14° from a and the last at 51° from a, 65° apart.", "Up to 8 eV, the mean ε₂, smoothed, has a peak of 11 at 5.4 eV.", "Light of 589 nm lies above the direct gap, so the index there is the real part of a complex one, which we haven't tested and which can change fast with the wavelength. The mean index rises by 0.0890 from 656 to 486 nm, for an Abbe number of 20.4, which doesn't count, since the crystal absorbs at or near those wavelengths.", "Sunlight (AM1.5G) offers 35.0 mA/cm² above the band gap of 1.34 eV, of which a film 500 nm thick on a mirror, with no reflection at its front, absorbs 25.8. With only the radiative loss of a perfect absorber with that gap, a film's efficiency would be 24.6%.", "The remaining notes are on the crystal's structure and ground state.", "At its size, the gap in r²SCAN+rVV10 is typically 20 to 40% too narrow, by our tests, and can be under half the real one."]}, "run_times": {"this_property": ["HSE06 single point with band energies (6 atoms, 105 k-points, bands at 6 k-points): 24 s on 16 vCPUs (Intel Xeon).", "r²SCAN+rVV10 single point with independent-particle optics, 2 runs (6 atoms, 216 k-points): 29 s (1 k-point for the optics, 10 empty bands) and 6.7 min (29 empty bands) on 4 vCPUs (AMD EPYC).", "Together these used 35 vCPU-minutes."]}}